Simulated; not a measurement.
{"formula": "La2Rh3Si5", "space_group": "Ibam", "property": "vacancy", "of": {"defect": "La vacancy", "charge": 0}, "method": {"name": "r²SCAN supercell, relaxed in a fixed cell", "program": "dft", "known_error": "In 25 pure metals the vacancy's energy was 0.3 eV from the measured one on average and up to 1.1 eV off; no alloy or metallic compound was checked, and of magnetic compounds only two oxides, whose O vacancies were 0.3 and 0.9 eV too high."}, "notes": ["It is in a supercell of 60 atoms that repeats every 10.0 Å.", "In the compound the chemical potential of La is at most its element's, and wherever it is lower, the vacancy costs less by as much."], "structure": {"cell": {"a": 10.027, "b": 11.903, "c": 5.866}, "sites": [["La", "8j", 0.2327, 0.3697, 0], ["Rh", "4a", 0, 0, 0.25], ["Rh", "8j", 0.1101, 0.6384, 0], ["Si", "4b", 0.5, 0, 0.25], ["Si", "8g", 0, 0.2261, 0.25], ["Si", "8j", 0.1492, 0.1075, 0]], "relaxed_in": "r²SCAN", "starting_structure": "a calculated one from the Materials Project"}, "values": {"formation_energy_with_its_atom_put_in_its_element_eV": 4.85, "the_same_with_no_atom_moved_eV": 5.08, "element_as": "double hcp La (space group P6_3/mmc)", "change_of_net_moment_muB": 0.0}, "ground_state": {"method": "r²SCAN", "program": "dft", "energy_above_hull_meV_per_atom": 0, "magnetic_order": "none"}, "notes_on_the_results": {"notes": ["Relaxing moves the nearest atoms: 10 Si by between 0.18 Å inwards and 0.02 Å outwards; 7 Rh by between 0.09 Å inwards and 0.04 Å outwards.", "A learned potential (PET-OMat) gave DFT its first guess, and found no other low minimum by pushing the atoms around this vacancy."]}, "run_times": {"this_property": ["The learned potential PET-OMat, relaxations of a supercell with a vacancy (59 atoms, 1 defect position): 42 s on 16 vCPUs (AMD EPYC).", "r²SCAN relaxation in a fixed cell, 2 runs (16 k-points): 41 s (60 atoms, 4 steps) and 43 s (59 atoms, 5 steps) on 16 vCPUs (AMD EPYC).", "r²SCAN single point, 5 runs: from 20 s (20 atoms, 432 k-points) to 2.0 min (59 atoms, 144 k-points) on 16 vCPUs (AMD EPYC), summing to 4.7 min.", "r²SCAN single point (20 atoms, 48 k-points): 14 s on 4 vCPUs (AMD EPYC).", "Together these used 1.8 vCPU-hours.", "Its runs, timed or not, include those on the perfect crystal, but not any shared ones behind its element's energy."]}}